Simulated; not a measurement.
{"fragment": "HMe-amd", "formula": "C4H10N2", "abbreviations": {"HMe-amd": "N,N'-dimethylacetamidine, C4H10N2"}, "face": "Ni₂Al₃(10-11)", "about": "Part of a network of reactions for the thermal atomic layer deposition of Ni2Al3 on itself. The slab was cut from the crystal at rev-vdW-DF2's lattice (a = 4.023, c = 4.895 Å), and is 8.5 Å thick, with its lowest 56% of atoms held and Al outermost. In rev-vdW-DF2 it had the lowest surface energy of 27 endings of 9 low-index faces that aren't polar, each in its smallest cell, at chemical potentials midway between those of the film's equilibria with its two neighbouring solids. In rev-vdW-DF2's tests of this slab with Cl, CO and an adatom, a finer k-mesh than the energies' moved an energy of adsorption by up to 0.01 eV (0.9%), a wider cell (where the site was the same) by 0.01 eV (0.9%), and more held layers by 0.04 eV (2.9%), where the percentages are of those energies' mean size.", "method": "Plane-wave PAW DFT. rev-vdW-DF2 made the structures and vibrations, from starts that learned potentials proposed, and r²SCAN+rVV10, optB88-vdW and RPBE are single points on those structures. optB88-vdW is close kin to rev-vdW-DF2, so their agreement shows little, and RPBE has no dispersion, so it binds large fragments too weakly. A star marks what is adsorbed. Each fragment is alone in its cell on a clean face, where a film that grows is crowded and rough. Energies are electronic, with no zero-point energy unless they say so. The slab is Al60Ni30, with its lowest 50 atoms held, in a cell of 1.21 nm² by 25 Å, with a dipole correction. Its k-mesh is 2×2 shifted for structures and 3×3 for energies, which are extrapolated from a Gaussian smearing of 0.2 eV. Each energy had a search for lower electronic states. rev-vdW-DF2's also tested for a magnet, and the other methods have spin only where it found one. Free molecules and solids were relaxed in rev-vdW-DF2 too, in cells and meshes of their own, and each method has one cutoff for them and the slab. Atoms count as bonded within 1.22 times the sum of their covalent radii plus 0.1 Å, and hollows of different stacking aren't told apart. Wavenumbers are with the slab held still, so by the reduced mass the stretch of a bond to one of its atoms is too low, by up to about half where that atom is much the lighter.", "search": "The learned potential PET-MAD relaxed 112 starts, which were made by docking it at random sites. It then tried 96 changes to the lowest. Another learned potential relaxed 144 more starts. DFT relaxed 5 of the proposed structures.", "known_errors": ["Against 9 binding energies of H, O and small molecules on Ru, Rh and Ir, derived from measurements, the mean absolute error was 0.33 eV (29% of the mean size) in rev-vdW-DF2, 0.49 (43%) in r²SCAN+rVV10, 0.33 (29%) in optB88-vdW and 0.29 (25%) in RPBE. In rev-vdW-DF2, all of them were too strong. RPBE's error is mostly that of NH₃ and two alkanes, which it binds too weakly or not at all. In rev-vdW-DF2, 7 differences between them of over 0.2 eV (0.61 on average) were 25% off, and 100% had the right sign. So rev-vdW-DF2 missed our pass mark (0.2 eV and 25%, with differences under 50% off and 85% right in sign). Trends between faces are barely tested. No measured case had a halogen, a precursor or a large ligand, or was on Mo or a compound.", "A random 75 early fragments were searched again, about three times as hard and from another seed. In rev-vdW-DF2 that found a state over 0.1 eV lower (3% of a mean formation energy) in 6 of them, by at most 0.8 eV. The larger ones among them had had about 50 to 65 starts on PET-MAD, where later ones have 112."], "adsorption_energy_eV": {"reaction": "HMe-amd(g) → HMe-amd*", "rev-vdW-DF2": -2.61, "r²SCAN+rVV10": -2.79, "optB88-vdW": -2.69, "RPBE": -1.27, "range": "1.52 eV, 65% of their mean size (0.18 eV without RPBE)", "signs": "agree"}, "formation_energy_eV": {"reaction": "4 CH4(g) + 2 NH3(g) → HMe-amd* + 6 H2(g)", "rev-vdW-DF2": 1.94, "r²SCAN+rVV10": 2.36, "optB88-vdW": 1.8, "RPBE": 4.05, "range": "2.25 eV, 89% of their mean size (0.56 eV without RPBE)", "signs": "agree"}, "desorption": {"about": "Whole, by detailed balance with an ideal gas, assuming that every collision sticks with no barrier, on 15 sites a nm². It may react sooner. The adsorbate's atoms vibrate harmonically on a rigid slab, with imaginary modes and those under 50 cm⁻¹ raised to that, which understates the entropy of what is loosely bound.", "°C": [200, 300, 400], "rev-vdW-DF2_zero_point_change_on_adsorbing_eV": 0.06, "free_energy_of_adsorption_at_10_Pa_eV": {"rev-vdW-DF2": [-1.02, -0.7, -0.37], "r²SCAN+rVV10": [-1.2, -0.88, -0.56], "optB88-vdW": [-1.11, -0.78, -0.46], "RPBE": [0.31, 0.64, 0.96]}, "log10_rate_constant_per_s": {"rev-vdW-DF2": [-6.9, -2.2, 1.1], "r²SCAN+rVV10": [-8.9, -3.8, -0.3], "optB88-vdW": [-7.8, -3.0, 0.4], "RPBE": [7.3, 9.5, 11.1], "range": [16.2, 13.3, 11.4], "range_without_RPBE": [2.0, 1.6, 1.4]}}, "in_rev-vdW-DF2": {"bonded": "N to 2 Al; C to 1 Al; N to 1 Al", "bonds_to_the_slab_Å": {"N5–Al(s)": [2.0, 2.16], "C6–Al(s)": [2.12], "N11–Al(s)": [2.06]}, "own_bonds_Å": {"C1–N5": 1.48, "N5–C6": 1.51, "C6–C7": 1.52, "C6–N11": 1.53, "N11–C13": 1.49}, "bader_charge_e": -1.67, "bader_charges_e": {"C1": 0.29, "N5": -1.44, "C6": -0.02, "C7": 0.01, "N11": -1.15, "C13": 0.28}, "work_function_eV": {"clean": 3.87, "with_it": 3.17}, "largest_move_of_a_slab_atom_Å": 0.42, "wavenumbers_cm-1": "100 115 126 189 217 236 243 263 282 292 315 349 385 483 528 659 715 768 952 980 998 1025 1055 1064 1098 1121 1151 1164 1353 1370 1382 1390 1425 1427 1435 1446 1450 1456 2904 2914 2941 2966 2967 2982 2988 3009 3031 3276", "poses_and_their_eV_above_it_on_the_structures_mesh": [["N to 2 Al; C to 1 Al; N to 1 Al", 0.0], ["N to 2 Al; C to 1 Al; N to 1 Al", 0.11]], "structure_Å": "C1 0.00 0.00 2.79; H2 -0.94 -0.20 3.33; H3 -0.04 1.05 2.45; H4 0.84 -0.10 3.50; N5 0.16 -0.86 1.60; C6 0.24 -2.34 1.87; C7 -0.53 -2.76 3.12; H8 -0.18 -2.30 4.05; H9 -1.59 -2.51 3.00; H10 -0.47 -3.86 3.24; N11 1.70 -2.77 1.96; H12 1.67 -3.79 2.11; C13 2.54 -2.18 3.03; H14 3.52 -2.68 3.03; H15 2.70 -1.11 2.81; H16 2.07 -2.29 4.02; Al(s) 1.48 -0.13 0.05; Al(s) -1.08 -0.63 0.04; Al(s) -0.43 -3.39 0.15; Al(s) 2.37 -2.63 0.01"}, "run_times": ["a search for a fragment's poses with the learned potential PET-MAD (106 atoms): 850 s on 16 vCPUs (AMD EPYC).", "relaxations with a learned potential, and not DFT (106 atoms): 10 s on one shared H100.", "rev-vdW-DF2 relaxation of a slab, 6 runs (90 to 106 atoms): 31 to 641 s each on 16 vCPUs (AMD EPYC, Intel Xeon).", "rev-vdW-DF2 single point on a slab, with a search for lower electronic states, 3 runs (90 to 106 atoms): 43 to 650 s each on 16 vCPUs (AMD EPYC, Intel Xeon).", "r²SCAN+rVV10 single point on a slab, with a search for lower electronic states, 2 runs (90 to 106 atoms): 130 to 135 s each on 16 vCPUs (AMD EPYC).", "optB88-vdW single point on a slab, with a search for lower electronic states, 2 runs (90 to 106 atoms): 32 to 169 s each on 16 vCPUs (AMD EPYC, Intel Xeon).", "RPBE single point on a slab, with a search for lower electronic states, 2 runs (90 to 106 atoms): 42 to 58 s each on 16 vCPUs (AMD EPYC).", "rev-vdW-DF2 force constants of an adsorbate by finite differences in the DFT code, 3 runs (106 atoms): 358 to 760 s each on 16 vCPUs (AMD EPYC)."]}